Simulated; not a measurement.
{"formula": "Pd3Au", "space_group": "Imm2", "property": "relaxed structure and formation energy", "method": {"name": "r²SCAN", "program": "dft", "known_error": "On alloys and other crystals with few anions or none in our tests, it missed measured formation enthalpies by 0.05 eV per atom and volumes by 1.5% on average. Its competing phases and elements may have used any of our builds. Put on one zero, their energies agreed within 0.13 meV per atom in nine of ten, but about one magnetic run in fifty ended in another state."}, "notes": ["A learned potential took the relaxation's first steps, and DFT finished it. No distortion of lower symmetry was looked for, except any that an order of spins or orbitals brings, so the crystal may be unstable against one.", "The values with spin–orbit coupling rest on a further run, with no atom moved and the spins started along c. All the others leave it out.", "The hull is built from a list of measured and predicted phases of these elements, in the same method. Most of those were relaxed by a learned potential and then loosely by DFT, which in a few left the potential's cell as it was.", "In our tests the cohesive energies of 22 transition metals missed by 0.4 eV per atom on average, and a compound carries its elements' errors in proportion.", "The states at the Fermi level are averaged over about 0.1 eV.", "A label such as Pd1 counts that element's sites, in the structure's order.", "The formation energy is relative to fcc Pd (ferromagnetic in r²SCAN, unlike the real metal; the moments lower that metal by about 10 meV per Pd atom) and fcc Au."], "caution": "Some of these results are doubtful; see the notes after them.", "structure": {"cell": {"a": 2.788, "b": 9.291, "c": 4.831}, "sites": [["Pd", "2a", 0, 0, 0], ["Pd", "4d", 0, 0.2515, 0.3297], ["Au", "2b", 0, 0.5, 0.9988]], "relaxed_in": "r²SCAN", "before_relaxation": {"source": "a calculated one from the Alexandria database", "space_group": "Imm2", "cell": {"a": 2.81, "b": 9.387, "c": 4.884}, "sites": [["Pd", "2a", 0, 0, 0], ["Pd", "4d", 0, 0.2517, 0.3296], ["Au", "2b", 0, 0.5, 0.9986]]}}, "values": {"formation_energy_eV_per_atom": -0.014, "energy_above_hull_meV_per_atom": 42, "cohesive_energy_eV_per_atom": 3.94, "band_gap_eV": 0.0, "states_at_fermi_level_per_eV_per_atom": 1.06, "unenhanced_sommerfeld_coefficient_mJ_per_K2_per_mol_of_atoms": 2.51, "density_g_per_cm3": 13.7, "volume_Å3_per_atom": 15.64, "magnetic_order": "ferromagnetic", "kind_of_order_is_decided_in_this_method": true, "net_moment_μB_per_formula_unit": 0.87, "formation_energy_with_spin_orbit_eV_per_atom": -0.021, "band_gap_with_spin_orbit_eV": 0.0, "states_at_fermi_level_with_spin_orbit_per_eV_per_atom": 1.19, "dimensions_of_bonding": 3, "is_polar": true, "nearest_neighbours_Å": {"Pd–Au": 2.78, "Pd–Pd": 2.79}, "neighbours": {"Pd1": "4 Au (2 at 2.78 and 2 at 2.79 Å) and 8 Pd (2 at 2.79, 4 at 2.82 and 2 at 2.83 Å) [anticuboctahedron]", "Pd2": "9 Pd (6 at 2.79, 2 at 2.82 and 1 at 2.83 Å) and 3 Au (1 at 2.81 and 2 at 2.84 Å) [anticuboctahedron]", "Au": "10 Pd at 2.78 to 2.84 Å and 2 Au at 2.79 Å [anticuboctahedron]"}, "lowest_mixture_of_other_formulas": [{"formula": "PdAu", "space_group": "I4_1/amd", "share_of_atoms": 0.5, "formation_energy_eV_per_atom": -0.111, "structure_is_from": "our own calculations"}, {"formula": "Pd", "share_of_atoms": 0.5}], "energy_above_that_mixture_meV_per_atom": 42}, "notes_on_the_results": {"notes": ["Another structure of this formula, one built by analogy with a form of Pd₃Cu, in space group I4/mmm, lies 42 meV per atom below the crystal. That structure has a formation energy of −0.056 eV per atom and 15.5 Å³ per atom, and is listed with 4 atoms in its primitive cell. On its own mesh of k-points, that structure's gap is zero in r²SCAN.", "DFT often gives a metal weak moments that the real one lacks, so this one's may not be real."]}, "run_times": {"relaxation_and_ground_state": ["The learned potential PET-MAD, first guess at the structure, which DFT may not use (4 atoms): 13 s on 4 vCPUs (Intel Xeon).", "r²SCAN single point, 7 runs (4 atoms): from 8 s to 25 s (both of those: 540 k-points, spin-polarised, light settings) on 4 vCPUs, summing to 96 s.", "r²SCAN relaxation, 3 runs (4 atoms): from 6 s (648 k-points, spin-polarised, 5 steps) to 28 s (3,456 k-points, 6 steps) on 16 vCPUs, summing to 53 s.", "r²SCAN single point, 4 runs (8 atoms, spin-polarised, light settings): from 90 s (270 k-points) to 1.9 min (256 k-points) on 4 vCPUs (Intel Xeon), summing to 6.7 min.", "r²SCAN single point, 2 runs (8 atoms, 384 k-points, spin-polarised, light settings): 16 to 44 s each on 16 vCPUs.", "r²SCAN single point with band energies (4 atoms, 3,456 k-points, bands at 520 k-points, spin-polarised): 17 s on 16 vCPUs (AMD EPYC).", "r²SCAN single point with density of states (4 atoms, 3,087 k-points, spin-polarised): 14 s on 16 vCPUs (AMD EPYC).", "r²SCAN+SOC single point with density of states (4 atoms, 3,087 k-points): 2.1 min on 16 vCPUs (Intel Xeon).", "Together these used 1.8 vCPU-hours."]}}